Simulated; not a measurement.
{"formula": "NbCuIn2", "space_group": "P4/mmm", "property": "relaxed structure and formation energy", "method": {"name": "r²SCAN", "program": "dft", "known_error": "On alloys and other crystals with few anions or none in our tests, it missed measured formation enthalpies by 0.05 eV per atom and volumes by 1.5% on average. Its competing phases and elements may have used any of our builds. Put on one zero, their energies agreed within 0.13 meV per atom in nine of ten, but about one magnetic run in fifty ended in another state."}, "notes": ["A learned potential took the relaxation's first steps, and DFT finished it. No distortion of lower symmetry was looked for, except any that an order of spins or orbitals brings, so the crystal may be unstable against one.", "The hull is built from a list of measured and predicted phases of these elements, in the same method. Most of those were relaxed by a learned potential and then loosely by DFT, which in a few left the potential's cell as it was.", "In our tests the cohesive energies of 22 transition metals missed by 0.4 eV per atom on average, and a compound carries its elements' errors in proportion.", "The states at the Fermi level are averaged over about 0.1 eV.", "The formation energy is relative to bcc Nb, fcc Cu and tetragonal In.", "Our list of phases has no other structure of this formula, so none was compared."], "structure": {"cell": {"a": 4.233, "c": 4.014}, "sites": [["Nb", "1a", 0, 0, 0], ["Cu", "1c", 0.5, 0.5, 0], ["In", "2e", 0, 0.5, 0.5]], "relaxed_in": "r²SCAN", "before_relaxation": {"source": "a calculated one from the Alexandria database", "space_group": "P4/mmm", "cell": {"a": 4.27, "c": 4.054}, "sites": [["Nb", "1a", 0, 0, 0], ["Cu", "1c", 0.5, 0.5, 0], ["In", "2e", 0, 0.5, 0.5]]}}, "values": {"formation_energy_eV_per_atom": -0.024, "energy_above_hull_meV_per_atom": 73, "cohesive_energy_eV_per_atom": 3.81, "band_gap_eV": 0.0, "states_at_fermi_level_per_eV_per_atom": 0.23, "unenhanced_sommerfeld_coefficient_mJ_per_K2_per_mol_of_atoms": 0.54, "density_g_per_cm3": 8.91, "volume_Å3_per_atom": 17.99, "magnetic_order": "none", "dimensions_of_bonding": 3, "is_polar": false, "nearest_neighbours_Å": {"Cu–In": 2.92, "Nb–In": 2.92}, "neighbours": {"Nb": "8 In at 2.92 Å and 4 Cu at 2.99 Å [cuboctahedron]", "Cu": "8 In at 2.92 Å and 4 Nb at 2.99 Å [cuboctahedron]", "In": "4 Nb at 2.92 Å, 4 Cu at 2.92 Å and 4 In at 2.99 Å [cuboctahedron]"}, "lowest_mixture_of_other_formulas": [{"formula": "Nb2In5", "space_group": "P4/mbm", "share_of_atoms": 0.7, "formation_energy_eV_per_atom": -0.135, "structure_is_by_analogy": true}, {"formula": "NbCu2", "space_group": "P6/mmm", "share_of_atoms": 0.15, "formation_energy_eV_per_atom": -0.02, "structure_is_by_analogy": true}, {"formula": "Cu", "share_of_atoms": 0.15}], "energy_above_that_mixture_meV_per_atom": 73}, "notes_on_the_results": {"notes": ["No lower state came from starting with parallel or opposed spins."]}, "run_times": {"relaxation_and_ground_state": ["The learned potential PET-MAD, first guess at the structure, which DFT may not use (4 atoms): 12 s on 4 vCPUs (Intel Xeon).", "r²SCAN single point, 10 runs: from 7 s (4 atoms, 432 k-points, spin-polarised, light settings) to 27 s (8 atoms, 216 k-points, spin-polarised, light settings) on 4 vCPUs, summing to 2.1 min.", "r²SCAN relaxation (4 atoms, 500 k-points, 5 steps): 16 s on 4 vCPUs (Intel Xeon).", "r²SCAN relaxation (4 atoms, 2,816 k-points, 5 steps): 11 s on 16 vCPUs (Intel Xeon).", "r²SCAN single point with band energies (4 atoms, 588 k-points, bands at 270 k-points): 10 s on 4 vCPUs (Intel Xeon).", "Together these used 14 vCPU-minutes."]}}